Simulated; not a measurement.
{"formula": "Cs2RbFeCl6", "space_group": "Fm-3m", "property": "band gap", "method": {"name": "HSE06, without phonons or spin–orbit coupling", "program": "dft", "known_error": "In our tests on 44 magnetic insulators of 3d metals, HSE06 missed the measured gap, mostly an edge of absorption, by 0.7 eV on average, and was usually too wide."}, "notes": ["Whether the gap is direct is judged in the zone of the magnetic cell, which is twice as large as the crystal's primitive cell and folds its bands.", "Excitations within a partly filled d shell can absorb light far below this gap.", "The remaining notes are on the crystal's structure and ground state.", "r²SCAN+U+rVV10 can choose the wrong magnetic order, or give one to a crystal that really has none."], "values": {"band_gap_eV": 3.41, "gap_type": "direct", "least_direct_gap_eV": 3.41, "sizes_of_the_largest_moments_within_atomic_spheres_μB": {"Fe": 4.13}}, "structure": {"cell": {"a": 10.841}, "sites": [["Cs", "8c", 0.25, 0.25, 0.25], ["Rb", "4a", 0, 0, 0], ["Fe", "4b", 0.5, 0.5, 0.5], ["Cl", "24e", 0.2799, 0, 0]], "relaxed_in": "r²SCAN+U+rVV10 (U = 2.5 eV on Fe)", "starting_structure": "a calculated one from the Open Quantum Materials Database"}, "ground_state": {"method": "r²SCAN+U+rVV10", "program": "dft", "energy_above_hull_meV_per_atom": 24, "band_gap_eV": 2.63, "magnetic_order": "antiferromagnetic"}, "run_times": {"this_property": ["HSE06 single point with band energies (20 atoms, 16 k-points, bands at 2 k-points, spin-polarised): 52 s on 16 vCPUs (Intel Xeon)."]}}